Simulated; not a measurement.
{"guest": "N", "face": "Ti₅Si₃(0001)", "about": "N on the face and between the atoms under it. That bears on whether it gathers at the face of a growing film of Ti5Si3, or is buried in it. The face was cut from the crystal with a = 7.44, c = 5.10 Å, with Si and Ti outermost. In r²SCAN+rVV10 a thinner clean slab has a lower magnetic state, which isn't used.", "coverage": "5 N atoms in the cell, or 10.4 on each nm². One goes under the face while the others stay on their sites.", "method": "Plane-wave PAW DFT in VASP 6.6.1, with its usual datasets at 450 eV. rev-vdW-DF2 made the structures, from the proposals of the learned potential PET-MAD. RPBE, BEEF-vdW and r²SCAN+rVV10 are single points on those, with all lengths scaled to each one's own lattice. The face is an ideal one, in a small cell with no other defect, and energies are electronic unless they say otherwise. The slab is Ti28Si18, 12.8 Å thick with its lowest 16 atoms held, in a cell of 0.48 nm² by 26.3 Å. Its k-mesh is 3×3 for structures and 5×5 for energies, which are extrapolated from a Gaussian smearing of 0.2 eV, and have a dipole correction. The slab's runs have no spin, and each state was tested for a magnet from one start in rev-vdW-DF2. Against rev-vdW-DF2's, lengths are +1.1% in RPBE, +0.2% in BEEF-vdW, +0.0% in r²SCAN+rVV10. A depth is measured from the surface that a ball of radius 4 Å traces as it rolls over the film's nuclei. An atom is on the face where that is negative, shallow down to 2.15 Å, and deep from there to 4.3 Å.", "search": "PET-MAD relaxed 64 layers on the lone atom's sites, and DFT 2 of them. The layer is the lowest whose atoms all stay apart and on the face. The atom that goes under is PET-MAD's most weakly bound, among those whose removal moves no other by over 0.9 Å, if there are any. PET-MAD relaxed 428 starts of that atom, on the face and under it, and found 46 minima that leave the other atoms on their sites. DFT relaxed the lowest few of each zone. A zone's state is the lowest that ended there. Any structure in which whole planes of the film had slid was set aside, even if lower, since these values are for the unfaulted film. PET-MAD then tried 96 bands between near minima, and 48 pushes of the atom. A top is the highest saddle that DFT converged on the lowest route that was found between two states, and was followed down on both sides. A route may begin at any site on the face whose depth is less than −0.8 Å, since moves along the face are taken to be easier. A lower state or route may exist, and a hop this near the face needn't have the bulk's barrier. Last, as a test, each buried state with a film atom over 0.6 Å off its clean site was shaken at random, by about 0.08 Å an atom, and relaxed again. One such shake can miss an unstable state.", "known_errors": ["Our check against measurements, mostly quoted ones, had only lone atoms in pure metals, with no halogen and only two on a lattice site. It added the interstitials' zero-point energies. For the deepest H's energy against the enthalpy of solution in the bulk, in 14 cases (H), rev-vdW-DF2 was off by a mean 0.11 eV (24% of their mean size), and by 21% in the changes between them, which met our mark. The first figure is 42% in RPBE, 52% in BEEF-vdW and 23% in r²SCAN+rVV10. For the face's state against the deepest, beside the enthalpy of segregation, in 15 cases (C, S, Si and H), rev-vdW-DF2 was off by a mean 0.29 eV (23% of their mean size), and by 56% in the changes between them, which missed our mark. The first figure is 25% in RPBE, 25% in BEEF-vdW and 30% in r²SCAN+rVV10. Those on a lattice site were off by 0.70 eV (50%) and 0.75 eV (79%), against measurements that we had marked beforehand as weak.", "For the barriers against measured ones, most of which are of diffusion in the bulk and were set beside the inner hop's, in 15 cases (C, H, N and O), rev-vdW-DF2 was off by a mean 0.24 eV (18% of their mean size), and by 34% in the changes between them, which missed our mark. The first figure is 17% in RPBE, 19% in BEEF-vdW and 19% in r²SCAN+rVV10.", "In random samples, the differences between a case's states and tops moved by a mean 0.01 eV (1% of their mean size) and at most 0.10 eV, in 174 cases, with two more k-points each way in rev-vdW-DF2. Lone atoms' formation energies then moved by a mean 0.01 eV (1% of their mean size) and at most 0.14 eV, in 171 cases. The Bader charges' grid wasn't tested.", "Our DFT code, a second code with its own datasets, differed on the energies between states and tops by a mean 0.02 eV (1% of their mean size) and at most 0.14 eV, in 122 cases, and in r²SCAN+rVV10 by a mean 0.02 eV (1% of their mean size) and at most 0.15 eV, in 122 cases. It didn't repeat the formation energies.", "On lattice sites, a larger slab moved those differences in rev-vdW-DF2 by a mean 0.11 eV (13% of their mean size) and at most 0.53 eV, in 18 cases, and the formation energies by a mean 0.09 eV (5% of their mean size) and at most 0.59 eV, in 20 cases.", "Between the atoms, a larger slab moved those differences in rev-vdW-DF2 by a mean 0.08 eV (4% of their mean size) and at most 0.37 eV, in 9 cases, and the formation energies by a mean 0.05 eV (4% of their mean size) and at most 0.20 eV, in 9 cases.", "With three times the starts, on the same potential, 1 of 119 states and 1 of 15 tops were new or over 0.05 eV lower."], "states": {"on the face": {"mean_formation_energy_eV": {"from": "NH3 less 3/2 H2, in the gas", "rev-vdW-DF2": -0.28, "RPBE": 0.09, "BEEF-vdW": -0.15, "r²SCAN+rVV10": -0.27, "range": "0.37 eV, 187% of their mean size", "signs": "differ"}, "in_rev-vdW-DF2": {"depth_Å": -1.2, "height_over_the_clean_face's_outermost_atoms_Å": 0.99, "nearest_neighbours_Å": {"Si": [1.7], "Ti": [1.85, 1.97]}, "nearest_other_guest_Å": 2.59, "bader_charge_e": -1.66, "largest_move_of_a_film_atom_Å": 0.57, "strain_energy_of_the_film_without_its_guests_on_the_structures_mesh_eV": 2.01, "wavenumbers_cm-1": "428 601 753", "it_and_its_neighbours_Å": "N 0.00 0.00 0.99; Si 1.00 1.17 0.28; Ti -1.51 0.36 -0.02; Ti 1.13 -1.38 0.18; N -2.44 -0.96 0.93; N 2.50 0.27 0.37; N 0.25 -2.80 1.08; N 0.76 2.78 0.63"}}, "shallow": {"energy_over_that_on_the_face_eV": {"rev-vdW-DF2": -3.62, "RPBE": -2.91, "BEEF-vdW": -3.2, "r²SCAN+rVV10": -3.37, "range": "0.71 eV, 22% of their mean size", "signs": "agree"}, "in_rev-vdW-DF2": {"depth_Å": 1.18, "height_over_the_clean_face's_outermost_atoms_Å": -1.39, "nearest_neighbours_Å": {"Ti": [2.09, 2.11, 2.12, 2.12, 2.14, 2.15]}, "nearest_other_guest_Å": 2.91, "bader_charge_e": -1.73, "largest_move_of_a_film_atom_Å": 0.94, "strain_energy_of_the_film_without_its_guests_on_the_structures_mesh_eV": 2.06, "wavenumbers_cm-1": "493 508 525", "it_and_its_neighbours_Å": "N 0.00 0.00 -1.39; Ti -0.83 1.45 -0.13; Ti -0.74 -1.32 0.08; Ti 1.76 -0.18 -0.23; Ti -1.78 0.04 -2.54; Ti 0.87 -1.51 -2.63; Ti 0.86 1.51 -2.65; N -1.64 0.20 1.01; N 3.01 1.20 0.63; N 0.97 -1.45 0.94; N -1.83 -2.87 0.06"}}, "deep": {"energy_over_that_on_the_face_eV": {"rev-vdW-DF2": -3.62, "RPBE": -2.93, "BEEF-vdW": -3.19, "r²SCAN+rVV10": -3.37, "range": "0.69 eV, 21% of their mean size", "signs": "agree"}, "in_rev-vdW-DF2": {"depth_Å": 3.66, "height_over_the_clean_face's_outermost_atoms_Å": -3.88, "nearest_neighbours_Å": {"Ti": [2.09, 2.14, 2.14, 2.15, 2.15, 2.15]}, "nearest_other_guest_Å": 5.09, "bader_charge_e": -1.7, "largest_move_of_a_film_atom_Å": 0.95, "strain_energy_of_the_film_without_its_guests_on_the_structures_mesh_eV": 2.08, "wavenumbers_cm-1": "462 477 501", "it_and_its_neighbours_Å": "N 0.00 0.00 -3.88; Ti 0.87 1.49 -2.70; Ti -0.87 -1.51 -5.12; Ti -1.76 0.01 -2.65; Ti 0.89 -1.54 -2.67; Ti -0.88 1.54 -5.09; Ti 1.78 0.01 -5.09; N -1.61 0.17 0.95; N 3.04 1.13 0.60; N 0.99 -1.48 0.95; N -1.80 -2.90 0.18"}}}, "barriers": {"rates": "By transition-state theory for one atom, at kT/h over the highest in free energy of the top and the two states, with no tunnelling or count of equivalent paths. Only that atom vibrates, harmonically and as in rev-vdW-DF2, with modes under 50 cm⁻¹ raised to that. At a top it has the two modes across its own motion.", "°C": [200, 300, 400], "from the face to the shallow state": {"route": "PET-MAD's route has 3 saddles, of which DFT tried the highest 2. DFT tried the tops of 2 routes.", "inward": {"no_single_barrier_or_rate": "In rev-vdW-DF2 on the structures' mesh, the route passes a minimum 1.24 eV under this state, at a depth of -0.9 Å, from which it has to climb 0.52 eV. That minimum would hold the atom, and the top's height wouldn't give the time that this way takes.", "top_over_this_state_eV": {"rev-vdW-DF2": 0.03, "RPBE": 0.05, "BEEF-vdW": 0.02, "r²SCAN+rVV10": 0.02, "range": "0.03 eV, of values near zero"}}, "outward": {"barrier_eV": {"rev-vdW-DF2": 3.66, "RPBE": 2.95, "BEEF-vdW": 3.22, "r²SCAN+rVV10": 3.39, "range": "0.71 eV, 21% of their mean size"}, "rev-vdW-DF2_zero_point_change_to_the_top_eV": -0.01, "rev-vdW-DF2_prefactor_at_300_°C_per_s": "7.1e+12", "log10_rate_constant_per_s": {"rev-vdW-DF2": [-26.0, -19.2, -14.4], "RPBE": [-18.5, -13.0, -9.2], "BEEF-vdW": [-21.3, -15.3, -11.1], "r²SCAN+rVV10": [-23.2, -16.9, -12.4], "range": [7.5, 6.2, 5.2]}}, "top_in_rev-vdW-DF2": {"depth_Å": -1.26, "height_over_the_clean_face's_outermost_atoms_Å": 1.19, "nearest_neighbours_Å": {"Si": [1.66], "Ti": [1.86, 2.06]}, "nearest_other_guest_Å": 2.63, "bader_charge_e": -1.71, "largest_move_of_a_film_atom_Å": 0.78, "strain_energy_of_the_film_without_its_guests_on_the_structures_mesh_eV": 2.08, "wavenumbers_cm-1": "509 815", "it_and_its_neighbours_Å": "N 0.00 0.00 1.19; Si 1.10 1.13 0.67; Ti -1.43 0.37 0.05; Ti 1.10 -1.35 0.08; N -2.40 -1.02 0.84; N 2.52 0.22 0.45; N 0.23 -2.78 1.01; N 0.79 2.75 0.62"}, "minima_on_its_two_sides_in_rev-vdW-DF2": {"outer": {"is": "on the face", "depth_Å": -1.21, "eV_against_the_top_on_the_structures_mesh": -0.03}, "inner": {"is": "with one of the layer's guests under the face", "depth_Å": -0.91, "eV_against_the_top_on_the_structures_mesh": -1.28}}}, "from the shallow state to the deep state": {"route": "PET-MAD's route has 6 saddles, of which DFT tried the highest 1. DFT tried the tops of 3 routes.", "inward": {"no_single_barrier_or_rate": "In rev-vdW-DF2 on the structures' mesh, the route passes a minimum 0.48 eV under this state, at a depth of 1.1 Å, from which it has to climb 2.50 eV. That minimum would hold the atom, and the top's height wouldn't give the time that this way takes.", "top_over_this_state_eV": {"rev-vdW-DF2": 2.03, "RPBE": 2.36, "BEEF-vdW": 2.33, "r²SCAN+rVV10": 2.47, "range": "0.44 eV, 19% of their mean size"}}, "outward": {"no_single_barrier_or_rate": "In rev-vdW-DF2 on the structures' mesh, the route passes a minimum 1.32 eV under this state, at a depth of 3.3 Å, from which it has to climb 3.35 eV. That minimum would hold the atom, and the top's height wouldn't give the time that this way takes.", "top_over_this_state_eV": {"rev-vdW-DF2": 2.03, "RPBE": 2.38, "BEEF-vdW": 2.33, "r²SCAN+rVV10": 2.47, "range": "0.44 eV, 19% of their mean size"}}, "top_in_rev-vdW-DF2": {"depth_Å": 2.15, "height_over_the_clean_face's_outermost_atoms_Å": -2.68, "nearest_neighbours_Å": {"Ti": [1.88, 1.89, 2.14], "Si": [2.24]}, "nearest_other_guest_Å": 3.03, "bader_charge_e": -1.6, "largest_move_of_a_film_atom_Å": 1.0, "strain_energy_of_the_film_without_its_guests_on_the_structures_mesh_eV": 3.96, "wavenumbers_cm-1": "276 742", "it_and_its_neighbours_Å": "N 0.00 0.00 -2.68; Ti 0.26 1.85 -2.43; Ti 0.29 -1.86 -2.62; Ti -2.14 -0.04 -2.62; Si 2.24 -0.02 -2.65; N -3.01 -0.06 -0.71; N 2.27 1.09 0.70; N -0.02 -1.21 0.84; N 0.04 1.91 -0.33"}, "minima_on_its_two_sides_in_rev-vdW-DF2": {"outer": {"is": "with one of the layer's guests under the face", "depth_Å": 1.12, "eV_against_the_top_on_the_structures_mesh": -2.27}, "inner": {"is": "with one of the layer's guests under the face", "depth_Å": 3.34, "eV_against_the_top_on_the_structures_mesh": -3.35}}}}, "doubts": ["Some of these results are doubtful; see the notes after them."], "notes_on_the_results": {"doubts": ["The state on the face isn't the lowest that was found. A structure with one of the layer's guests under the face lies 3.66 eV lower, in rev-vdW-DF2 on the structures' mesh, and such structures weren't sought for themselves.", "The shallow state isn't the lowest that was found. A structure with one of the layer's guests under the face lies 0.48 eV lower, in rev-vdW-DF2 on the structures' mesh, and such structures weren't sought for themselves.", "The deep state isn't the lowest that was found. A structure with one of the layer's guests under the face lies 1.32 eV lower, in rev-vdW-DF2 on the structures' mesh, and such structures weren't sought for themselves.", "The top before the shallow state is mainly a motion of other atoms than the one that goes in, so its prefactors are rough.", "The top before the deep state has a minimum on its outer side that lies 0.24 eV under that side's state, so the barrier from there is that much higher."]}, "run_times": ["rev-vdW-DF2 single points on a crystal at several volumes in VASP (16 atoms): 1,258 s on 16 vCPUs (Intel Xeon).", "RPBE single points on a crystal at several volumes in VASP (16 atoms): 595 s on 16 vCPUs (AMD EPYC).", "BEEF-vdW single points on a crystal at several volumes in VASP (16 atoms): 1,285 s on 16 vCPUs (Intel Xeon).", "r²SCAN+rVV10 single points on a crystal at several volumes in VASP (16 atoms): 1,272 s on 16 vCPUs (Intel Xeon).", "a search with the learned potential PET-MAD, 9 runs (46 to 51 atoms): 6 to 4,164 s each on 16 vCPUs (AMD EPYC, Intel Xeon).", "rev-vdW-DF2 relaxation of a slab in VASP, with the learned potential PET-MAD choosing the steps, 15 runs (46 to 51 atoms): 517 to 2,359 s each on 16 vCPUs (AMD EPYC, Intel Xeon).", "rev-vdW-DF2 single point on a slab in VASP, with Bader's charges by critic2, 7 runs (46 to 51 atoms): 762 to 1,152 s each on 16 vCPUs (AMD EPYC, Intel Xeon).", "RPBE, BEEF-vdW and r²SCAN+rVV10 single points on a slab in VASP, 6 runs (46 to 51 atoms): 3,816 to 4,685 s each on 16 vCPUs (AMD EPYC, Intel Xeon).", "rev-vdW-DF2 test for spin in VASP (46 atoms): 6,282 s on 16 vCPUs (Intel Xeon).", "rev-vdW-DF2 test for spin, force constants of a guest, and single point without it in VASP, 5 runs (51 atoms): 2,191 to 4,175 s each on 16 vCPUs (AMD EPYC, Intel Xeon).", "rev-vdW-DF2 search for a saddle in VASP, with the learned potential PET-MAD choosing the steps, 6 runs (51 atoms): 1,422 to 2,164 s each on 16 vCPUs (AMD EPYC, Intel Xeon).", "rev-vdW-DF2 band between two minima in VASP, with the learned potential PET-MAD choosing the steps (51 atoms): 5,175 s on 32 vCPUs (AMD EPYC).", "rev-vdW-DF2 relaxations from a saddle's two sides in VASP, with the learned potential PET-MAD choosing the steps (51 atoms): 4,754 s on 16 vCPUs (AMD EPYC).", "rev-vdW-DF2 relaxation of a molecule, and its single points in four functionals, in VASP, 2 runs (2 to 4 atoms): 132 to 197 s each on 16 vCPUs (AMD EPYC, Intel Xeon)."]}